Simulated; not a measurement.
{"series": "XPS shifts: pairs of H in oxygen vacancies in amorphous Ga–Zn oxide (Ga:Zn = 1:1)", "what_changes": "the site", "about": "These values are gathered from the members' own records, and the series may have further members that aren't given here. A pair of members is compared in the methods that have both. The methods disagree on it if two put it in opposite orders, each by more than any stated margin, and it's otherwise too close to tell if one is within that margin. Signs are counted likewise. A percentage is null where the mean size is within the margin. Agreement between methods doesn't show that they're right.", "quantities": [{"quantity": "the change from the perfect film in the mean initial-state shift of the O within 4 Å of the defect at charge 0, in eV", "methods_and_checks": ["Plane-wave PAW DFT in VASP 6.6.1, with the potentials In_d, Ga_d_GW, Zn, O and H, at 450 eV, in a periodic amorphous cell of about 72 metal atoms, made self-consistent at the one k-point (¼, ¼, ¼). Each run begins with a rough one in PBEsol, which in a charged cell gives a BRMIX warning, as it starts from neutral atoms. Every run is a single point at a structure that r²SCAN relaxed in our DFT code, in a cell that a learned potential had quenched. A defect's structure is a minimum from a search about one site. It needn't be the lowest there, nor its charge the stable one. The cell has one defect for about 100 O, and a uniform background cancels any charge. Its O are matched to the perfect film's by the least movement, which also names any vacant site, and a distance from the defect is from the nearest of that site and its H. r²SCAN and LAK are meta-GGAs, and HSE06 is a screened hybrid. A shift is a core electron's binding energy, as XPS sees it, less its element's mean in the perfect cell. An initial-state shift has no hole, and is that of the depth of r²SCAN's 1s level, for the metals too. A shift with the hole comes from the cost in total energy of taking an electron from one atom's O 1s, In 3d, Ga 2p or Zn 2p shell and out of the cell, while the valence electrons relax, without spin, and the atoms and the other core electrons are held. That cost less the 1s level's depth is set against its mean over eight O, or two atoms of that metal, drawn at random from the perfect cell, and the difference is added to the initial-state shift. A defect's cell is aligned with the perfect one on the levels of the half of the atoms that lie furthest from the defect. The atoms described are any hydroxyl's O, the nearest metal to any H on metal and, where electrons are trapped, the nearby metal or pair of metals whose spheres gain most s electrons in r²SCAN. Beside an H, those must also match the metals that hold the electrons in our DFT code. If that leaves no O or no metal, the most changed one is added, which is that within 4 Å whose 1s level the defect moves most, up or down. In, Ga and Zn count as bonded to O within 2.65, 2.35 and 2.5 Å, and to H within 2.45, 2.2 and 2.25, and H to O within 1.3. An initial-state shift can have the wrong sign beside a defect: in our first 450 or so defects, r²SCAN's hole added 0.4 to 1.0 eV at a hydroxyl, and took 0.3 to 1.0 eV from a metal with trapped electrons, 0.2 ± 0.1 from a hydride's metal and 0.1 ± 0.2 from an O beside a vacancy. Beside a charged defect that was alone, with no free carriers, the shifts would be roughly 0.2 eV higher for each positive charge and lower for each negative one, which can be 100% of them, and that isn't added. The few drawn atoms leave the zero of the shifts with a hole unsure by about 0.04 eV, or 8% of a shift of 0.5 eV. In five defects' cells, a cutoff of 600 eV or four k-points moved r²SCAN's shifts by at most 0.01 eV, or 2% of their mean size. Between gases, such shifts were within about 5% of those of PySCF with all electrons, though each metal had only two or three gases. No larger cell was tried, and no second code has repeated a film. Against hydroxyls' measured O 1s shifts in eight crystalline hydroxides and oxyhydroxides, r²SCAN's were 14% (0.16 eV) off on average, mostly too small, which passes our bar of 25%. LAK's and HSE06's were 12% off. In amorphous InGaZnO₄, ZnGa₂O₄ and ZnAl₂O₄, seven separations of O 1s from a metal's line, less the same in that metal's own oxide, were 92% (0.23 eV) off in r²SCAN, which misses that bar, though the sources themselves scatter by 0.1 to 0.3 eV. The shifts of metal–metal bonds in GaSe and InSe had the right sign and were 33% too small, but are too few for a test. No shift at a vacancy or a hydride was checked."], "members": [{"member": "cell 1, site 138", "r²SCAN": 0.0}, {"member": "cell 2, site 115", "r²SCAN": -0.13}, {"member": "cell 3, site 78", "r²SCAN": 0.15}, {"member": "cell 4, site 72", "note": "Its form leaves a lasting rearrangement of the film.", "r²SCAN": 0.02}, {"member": "cell 5, site 101", "note": "Its form leaves a lasting rearrangement of the film.", "r²SCAN": 0.11}, {"member": "cell 6, site 89", "note": "Its form leaves a lasting rearrangement of the film.", "r²SCAN": 0.03}, {"member": "cell 7, site 116", "r²SCAN": 0.03}, {"member": "cell 8, site 152", "r²SCAN": -0.04}]}, {"quantity": "the change from the perfect film in the number of the cell's O with an initial-state shift of over +0.8 eV at charge 0", "methods_and_checks": ["Plane-wave PAW DFT in VASP 6.6.1, with the potentials In_d, Ga_d_GW, Zn, O and H, at 450 eV, in a periodic amorphous cell of about 72 metal atoms, made self-consistent at the one k-point (¼, ¼, ¼). Each run begins with a rough one in PBEsol, which in a charged cell gives a BRMIX warning, as it starts from neutral atoms. Every run is a single point at a structure that r²SCAN relaxed in our DFT code, in a cell that a learned potential had quenched. A defect's structure is a minimum from a search about one site. It needn't be the lowest there, nor its charge the stable one. The cell has one defect for about 100 O, and a uniform background cancels any charge. Its O are matched to the perfect film's by the least movement, which also names any vacant site, and a distance from the defect is from the nearest of that site and its H. r²SCAN and LAK are meta-GGAs, and HSE06 is a screened hybrid. A shift is a core electron's binding energy, as XPS sees it, less its element's mean in the perfect cell. An initial-state shift has no hole, and is that of the depth of r²SCAN's 1s level, for the metals too. A shift with the hole comes from the cost in total energy of taking an electron from one atom's O 1s, In 3d, Ga 2p or Zn 2p shell and out of the cell, while the valence electrons relax, without spin, and the atoms and the other core electrons are held. That cost less the 1s level's depth is set against its mean over eight O, or two atoms of that metal, drawn at random from the perfect cell, and the difference is added to the initial-state shift. A defect's cell is aligned with the perfect one on the levels of the half of the atoms that lie furthest from the defect. The atoms described are any hydroxyl's O, the nearest metal to any H on metal and, where electrons are trapped, the nearby metal or pair of metals whose spheres gain most s electrons in r²SCAN. Beside an H, those must also match the metals that hold the electrons in our DFT code. If that leaves no O or no metal, the most changed one is added, which is that within 4 Å whose 1s level the defect moves most, up or down. In, Ga and Zn count as bonded to O within 2.65, 2.35 and 2.5 Å, and to H within 2.45, 2.2 and 2.25, and H to O within 1.3. An initial-state shift can have the wrong sign beside a defect: in our first 450 or so defects, r²SCAN's hole added 0.4 to 1.0 eV at a hydroxyl, and took 0.3 to 1.0 eV from a metal with trapped electrons, 0.2 ± 0.1 from a hydride's metal and 0.1 ± 0.2 from an O beside a vacancy. Beside a charged defect that was alone, with no free carriers, the shifts would be roughly 0.2 eV higher for each positive charge and lower for each negative one, which can be 100% of them, and that isn't added. The few drawn atoms leave the zero of the shifts with a hole unsure by about 0.04 eV, or 8% of a shift of 0.5 eV. In five defects' cells, a cutoff of 600 eV or four k-points moved r²SCAN's shifts by at most 0.01 eV, or 2% of their mean size. Between gases, such shifts were within about 5% of those of PySCF with all electrons, though each metal had only two or three gases. No larger cell was tried, and no second code has repeated a film. Against hydroxyls' measured O 1s shifts in eight crystalline hydroxides and oxyhydroxides, r²SCAN's were 14% (0.16 eV) off on average, mostly too small, which passes our bar of 25%. LAK's and HSE06's were 12% off. In amorphous InGaZnO₄, ZnGa₂O₄ and ZnAl₂O₄, seven separations of O 1s from a metal's line, less the same in that metal's own oxide, were 92% (0.23 eV) off in r²SCAN, which misses that bar, though the sources themselves scatter by 0.1 to 0.3 eV. The shifts of metal–metal bonds in GaSe and InSe had the right sign and were 33% too small, but are too few for a test. No shift at a vacancy or a hydride was checked."], "members": [{"member": "cell 1, site 138", "r²SCAN": -1.0}, {"member": "cell 2, site 115", "r²SCAN": 0.0}, {"member": "cell 3, site 78", "r²SCAN": 1.0}, {"member": "cell 4, site 72", "note": "Its form leaves a lasting rearrangement of the film.", "r²SCAN": 2.0}, {"member": "cell 5, site 101", "note": "Its form leaves a lasting rearrangement of the film.", "r²SCAN": 3.0}, {"member": "cell 6, site 89", "note": "Its form leaves a lasting rearrangement of the film.", "r²SCAN": 0.0}, {"member": "cell 7, site 116", "r²SCAN": 0.0}, {"member": "cell 8, site 152", "r²SCAN": 0.0}]}, {"quantity": "the change from the perfect film in the mean initial-state shift of the O other than a hydroxyl's within 4 Å of the defect at charge +2, in eV", "methods_and_checks": ["Plane-wave PAW DFT in VASP 6.6.1, with the potentials In_d, Ga_d_GW, Zn, O and H, at 450 eV, in a periodic amorphous cell of about 72 metal atoms, made self-consistent at the one k-point (¼, ¼, ¼). Each run begins with a rough one in PBEsol, which in a charged cell gives a BRMIX warning, as it starts from neutral atoms. Every run is a single point at a structure that r²SCAN relaxed in our DFT code, in a cell that a learned potential had quenched. A defect's structure is a minimum from a search about one site. It needn't be the lowest there, nor its charge the stable one. The cell has one defect for about 100 O, and a uniform background cancels any charge. Its O are matched to the perfect film's by the least movement, which also names any vacant site, and a distance from the defect is from the nearest of that site and its H. r²SCAN and LAK are meta-GGAs, and HSE06 is a screened hybrid. A shift is a core electron's binding energy, as XPS sees it, less its element's mean in the perfect cell. An initial-state shift has no hole, and is that of the depth of r²SCAN's 1s level, for the metals too. A shift with the hole comes from the cost in total energy of taking an electron from one atom's O 1s, In 3d, Ga 2p or Zn 2p shell and out of the cell, while the valence electrons relax, without spin, and the atoms and the other core electrons are held. That cost less the 1s level's depth is set against its mean over eight O, or two atoms of that metal, drawn at random from the perfect cell, and the difference is added to the initial-state shift. A defect's cell is aligned with the perfect one on the levels of the half of the atoms that lie furthest from the defect. The atoms described are any hydroxyl's O, the nearest metal to any H on metal and, where electrons are trapped, the nearby metal or pair of metals whose spheres gain most s electrons in r²SCAN. Beside an H, those must also match the metals that hold the electrons in our DFT code. If that leaves no O or no metal, the most changed one is added, which is that within 4 Å whose 1s level the defect moves most, up or down. In, Ga and Zn count as bonded to O within 2.65, 2.35 and 2.5 Å, and to H within 2.45, 2.2 and 2.25, and H to O within 1.3. An initial-state shift can have the wrong sign beside a defect: in our first 450 or so defects, r²SCAN's hole added 0.4 to 1.0 eV at a hydroxyl, and took 0.3 to 1.0 eV from a metal with trapped electrons, 0.2 ± 0.1 from a hydride's metal and 0.1 ± 0.2 from an O beside a vacancy. Beside a charged defect that was alone, with no free carriers, the shifts would be roughly 0.2 eV higher for each positive charge and lower for each negative one, which can be 100% of them, and that isn't added. The few drawn atoms leave the zero of the shifts with a hole unsure by about 0.04 eV, or 8% of a shift of 0.5 eV. In five defects' cells, a cutoff of 600 eV or four k-points moved r²SCAN's shifts by at most 0.01 eV, or 2% of their mean size. Between gases, such shifts were within about 5% of those of PySCF with all electrons, though each metal had only two or three gases. No larger cell was tried, and no second code has repeated a film. Against hydroxyls' measured O 1s shifts in eight crystalline hydroxides and oxyhydroxides, r²SCAN's were 14% (0.16 eV) off on average, mostly too small, which passes our bar of 25%. LAK's and HSE06's were 12% off. In amorphous InGaZnO₄, ZnGa₂O₄ and ZnAl₂O₄, seven separations of O 1s from a metal's line, less the same in that metal's own oxide, were 92% (0.23 eV) off in r²SCAN, which misses that bar, though the sources themselves scatter by 0.1 to 0.3 eV. The shifts of metal–metal bonds in GaSe and InSe had the right sign and were 33% too small, but are too few for a test. No shift at a vacancy or a hydride was checked."], "members": [{"member": "cell 1, site 138", "r²SCAN": 0.12}, {"member": "cell 2, site 115", "r²SCAN": 0.06}, {"member": "cell 3, site 78", "r²SCAN": 0.31}, {"member": "cell 4, site 72", "r²SCAN": 0.17}, {"member": "cell 5, site 101", "note": "Its form leaves a lasting rearrangement of the film.", "r²SCAN": 0.25}, {"member": "cell 6, site 89", "r²SCAN": 0.16}, {"member": "cell 7, site 116", "note": "Its form leaves a lasting rearrangement of the film.", "r²SCAN": 0.16}, {"member": "cell 8, site 152", "r²SCAN": 0.25}]}, {"quantity": "the change from the perfect film in the number of the cell's O other than a hydroxyl's with an initial-state shift of over +0.8 eV at charge +2", "methods_and_checks": ["Plane-wave PAW DFT in VASP 6.6.1, with the potentials In_d, Ga_d_GW, Zn, O and H, at 450 eV, in a periodic amorphous cell of about 72 metal atoms, made self-consistent at the one k-point (¼, ¼, ¼). Each run begins with a rough one in PBEsol, which in a charged cell gives a BRMIX warning, as it starts from neutral atoms. Every run is a single point at a structure that r²SCAN relaxed in our DFT code, in a cell that a learned potential had quenched. A defect's structure is a minimum from a search about one site. It needn't be the lowest there, nor its charge the stable one. The cell has one defect for about 100 O, and a uniform background cancels any charge. Its O are matched to the perfect film's by the least movement, which also names any vacant site, and a distance from the defect is from the nearest of that site and its H. r²SCAN and LAK are meta-GGAs, and HSE06 is a screened hybrid. A shift is a core electron's binding energy, as XPS sees it, less its element's mean in the perfect cell. An initial-state shift has no hole, and is that of the depth of r²SCAN's 1s level, for the metals too. A shift with the hole comes from the cost in total energy of taking an electron from one atom's O 1s, In 3d, Ga 2p or Zn 2p shell and out of the cell, while the valence electrons relax, without spin, and the atoms and the other core electrons are held. That cost less the 1s level's depth is set against its mean over eight O, or two atoms of that metal, drawn at random from the perfect cell, and the difference is added to the initial-state shift. A defect's cell is aligned with the perfect one on the levels of the half of the atoms that lie furthest from the defect. The atoms described are any hydroxyl's O, the nearest metal to any H on metal and, where electrons are trapped, the nearby metal or pair of metals whose spheres gain most s electrons in r²SCAN. Beside an H, those must also match the metals that hold the electrons in our DFT code. If that leaves no O or no metal, the most changed one is added, which is that within 4 Å whose 1s level the defect moves most, up or down. In, Ga and Zn count as bonded to O within 2.65, 2.35 and 2.5 Å, and to H within 2.45, 2.2 and 2.25, and H to O within 1.3. An initial-state shift can have the wrong sign beside a defect: in our first 450 or so defects, r²SCAN's hole added 0.4 to 1.0 eV at a hydroxyl, and took 0.3 to 1.0 eV from a metal with trapped electrons, 0.2 ± 0.1 from a hydride's metal and 0.1 ± 0.2 from an O beside a vacancy. Beside a charged defect that was alone, with no free carriers, the shifts would be roughly 0.2 eV higher for each positive charge and lower for each negative one, which can be 100% of them, and that isn't added. The few drawn atoms leave the zero of the shifts with a hole unsure by about 0.04 eV, or 8% of a shift of 0.5 eV. In five defects' cells, a cutoff of 600 eV or four k-points moved r²SCAN's shifts by at most 0.01 eV, or 2% of their mean size. Between gases, such shifts were within about 5% of those of PySCF with all electrons, though each metal had only two or three gases. No larger cell was tried, and no second code has repeated a film. Against hydroxyls' measured O 1s shifts in eight crystalline hydroxides and oxyhydroxides, r²SCAN's were 14% (0.16 eV) off on average, mostly too small, which passes our bar of 25%. LAK's and HSE06's were 12% off. In amorphous InGaZnO₄, ZnGa₂O₄ and ZnAl₂O₄, seven separations of O 1s from a metal's line, less the same in that metal's own oxide, were 92% (0.23 eV) off in r²SCAN, which misses that bar, though the sources themselves scatter by 0.1 to 0.3 eV. The shifts of metal–metal bonds in GaSe and InSe had the right sign and were 33% too small, but are too few for a test. No shift at a vacancy or a hydride was checked."], "members": [{"member": "cell 1, site 138", "r²SCAN": 0.0}, {"member": "cell 2, site 115", "r²SCAN": 0.0}, {"member": "cell 3, site 78", "r²SCAN": 2.0}, {"member": "cell 4, site 72", "r²SCAN": 1.0}, {"member": "cell 5, site 101", "note": "Its form leaves a lasting rearrangement of the film.", "r²SCAN": 3.0}, {"member": "cell 6, site 89", "r²SCAN": 3.0}, {"member": "cell 7, site 116", "note": "Its form leaves a lasting rearrangement of the film.", "r²SCAN": 1.0}, {"member": "cell 8, site 152", "r²SCAN": 0.0}]}, {"quantity": "the Ga 2p shift of the nearest metal to an H on metal at charge 0, with the hole, in eV", "methods_and_checks": ["Plane-wave PAW DFT in VASP 6.6.1, with the potentials In_d, Ga_d_GW, Zn, O and H, at 450 eV, in a periodic amorphous cell of about 72 metal atoms, made self-consistent at the one k-point (¼, ¼, ¼). Each run begins with a rough one in PBEsol, which in a charged cell gives a BRMIX warning, as it starts from neutral atoms. Every run is a single point at a structure that r²SCAN relaxed in our DFT code, in a cell that a learned potential had quenched. A defect's structure is a minimum from a search about one site. It needn't be the lowest there, nor its charge the stable one. The cell has one defect for about 100 O, and a uniform background cancels any charge. Its O are matched to the perfect film's by the least movement, which also names any vacant site, and a distance from the defect is from the nearest of that site and its H. r²SCAN and LAK are meta-GGAs, and HSE06 is a screened hybrid. A shift is a core electron's binding energy, as XPS sees it, less its element's mean in the perfect cell. An initial-state shift has no hole, and is that of the depth of r²SCAN's 1s level, for the metals too. A shift with the hole comes from the cost in total energy of taking an electron from one atom's O 1s, In 3d, Ga 2p or Zn 2p shell and out of the cell, while the valence electrons relax, without spin, and the atoms and the other core electrons are held. That cost less the 1s level's depth is set against its mean over eight O, or two atoms of that metal, drawn at random from the perfect cell, and the difference is added to the initial-state shift. A defect's cell is aligned with the perfect one on the levels of the half of the atoms that lie furthest from the defect. The atoms described are any hydroxyl's O, the nearest metal to any H on metal and, where electrons are trapped, the nearby metal or pair of metals whose spheres gain most s electrons in r²SCAN. Beside an H, those must also match the metals that hold the electrons in our DFT code. If that leaves no O or no metal, the most changed one is added, which is that within 4 Å whose 1s level the defect moves most, up or down. In, Ga and Zn count as bonded to O within 2.65, 2.35 and 2.5 Å, and to H within 2.45, 2.2 and 2.25, and H to O within 1.3. An initial-state shift can have the wrong sign beside a defect: in our first 450 or so defects, r²SCAN's hole added 0.4 to 1.0 eV at a hydroxyl, and took 0.3 to 1.0 eV from a metal with trapped electrons, 0.2 ± 0.1 from a hydride's metal and 0.1 ± 0.2 from an O beside a vacancy. Beside a charged defect that was alone, with no free carriers, the shifts would be roughly 0.2 eV higher for each positive charge and lower for each negative one, which can be 100% of them, and that isn't added. The few drawn atoms leave the zero of the shifts with a hole unsure by about 0.04 eV, or 8% of a shift of 0.5 eV. In five defects' cells, a cutoff of 600 eV or four k-points moved r²SCAN's shifts by at most 0.01 eV, or 2% of their mean size. Between gases, such shifts were within about 5% of those of PySCF with all electrons, though each metal had only two or three gases. No larger cell was tried, and no second code has repeated a film. Against hydroxyls' measured O 1s shifts in eight crystalline hydroxides and oxyhydroxides, r²SCAN's were 14% (0.16 eV) off on average, mostly too small, which passes our bar of 25%. LAK's and HSE06's were 12% off. In amorphous InGaZnO₄, ZnGa₂O₄ and ZnAl₂O₄, seven separations of O 1s from a metal's line, less the same in that metal's own oxide, were 92% (0.23 eV) off in r²SCAN, which misses that bar, though the sources themselves scatter by 0.1 to 0.3 eV. The shifts of metal–metal bonds in GaSe and InSe had the right sign and were 33% too small, but are too few for a test. No shift at a vacancy or a hydride was checked."], "members": [{"member": "cell 1, site 138, Ga 13 (3 O and 1 H)", "r²SCAN": -0.47, "LAK": -0.5, "HSE06": -0.49}, {"member": "cell 3, site 78, Ga 19 (3 O and 1 H)", "r²SCAN": 0.31, "LAK": 0.27, "HSE06": 0.33}, {"member": "cell 4, site 72, Ga 13 (4 O and 1 H)", "note": "Its form leaves a lasting rearrangement of the film.", "r²SCAN": 0.04, "LAK": 0.06, "HSE06": 0.02}, {"member": "cell 5, site 101, Ga 26 (3 O and 1 H)", "note": "Its form leaves a lasting rearrangement of the film.", "r²SCAN": -0.2, "LAK": -0.19, "HSE06": -0.25}, {"member": "cell 6, site 89, Ga 13 (4 O and 1 H)", "note": "Its form leaves a lasting rearrangement of the film.", "r²SCAN": 0.37, "LAK": 0.41, "HSE06": 0.4}, {"member": "cell 6, site 89, Ga 6 (3 O and 1 H)", "note": "Its form leaves a lasting rearrangement of the film.", "r²SCAN": 0.09, "LAK": 0.11, "HSE06": 0.08}, {"member": "cell 7, site 116, Ga 8 (4 O and 1 H)", "r²SCAN": 0.28, "LAK": 0.33, "HSE06": 0.29}, {"member": "cell 7, site 116, Ga 9 (3 O and 1 H)", "r²SCAN": 0.1, "LAK": 0.11, "HSE06": 0.08}, {"member": "cell 8, site 152, Ga 19 (3 O and 1 H)", "r²SCAN": -0.59, "LAK": -0.57, "HSE06": -0.64}], "agreement": {"margin": 0.05, "all methods": {"on_each_member's_sign": {"agree": 8, "disagree": 0, "too_close_to_tell": 1}, "on_each_pair's_order": {"agree": 32, "disagree": 0, "too_close_to_tell": 4}}, "LAK against r²SCAN": {"on_each_member's_sign": {"agree": 8, "disagree": 0, "too_close_to_tell": 1}, "on_each_pair's_order": {"agree": 32, "disagree": 0, "too_close_to_tell": 4}, "mean_difference": 0.0111, "mean_absolute_difference_as_percent_of_the_mean_size": 9.8, "mean_absolute_difference_in_changes_between_members_as_percent_of_their_mean_size": 8.3}, "HSE06 against r²SCAN": {"on_each_member's_sign": {"agree": 8, "disagree": 0, "too_close_to_tell": 1}, "on_each_pair's_order": {"agree": 33, "disagree": 0, "too_close_to_tell": 3}, "mean_difference": -0.0122, "mean_absolute_difference_as_percent_of_the_mean_size": 9.4, "mean_absolute_difference_in_changes_between_members_as_percent_of_their_mean_size": 8.3}}}, {"quantity": "the Ga 2p shift of the nearest metal to an H on metal at charge +2, with the hole, in eV", "methods_and_checks": ["Plane-wave PAW DFT in VASP 6.6.1, with the potentials In_d, Ga_d_GW, Zn, O and H, at 450 eV, in a periodic amorphous cell of about 72 metal atoms, made self-consistent at the one k-point (¼, ¼, ¼). Each run begins with a rough one in PBEsol, which in a charged cell gives a BRMIX warning, as it starts from neutral atoms. Every run is a single point at a structure that r²SCAN relaxed in our DFT code, in a cell that a learned potential had quenched. A defect's structure is a minimum from a search about one site. It needn't be the lowest there, nor its charge the stable one. The cell has one defect for about 100 O, and a uniform background cancels any charge. Its O are matched to the perfect film's by the least movement, which also names any vacant site, and a distance from the defect is from the nearest of that site and its H. r²SCAN and LAK are meta-GGAs, and HSE06 is a screened hybrid. A shift is a core electron's binding energy, as XPS sees it, less its element's mean in the perfect cell. An initial-state shift has no hole, and is that of the depth of r²SCAN's 1s level, for the metals too. A shift with the hole comes from the cost in total energy of taking an electron from one atom's O 1s, In 3d, Ga 2p or Zn 2p shell and out of the cell, while the valence electrons relax, without spin, and the atoms and the other core electrons are held. That cost less the 1s level's depth is set against its mean over eight O, or two atoms of that metal, drawn at random from the perfect cell, and the difference is added to the initial-state shift. A defect's cell is aligned with the perfect one on the levels of the half of the atoms that lie furthest from the defect. The atoms described are any hydroxyl's O, the nearest metal to any H on metal and, where electrons are trapped, the nearby metal or pair of metals whose spheres gain most s electrons in r²SCAN. Beside an H, those must also match the metals that hold the electrons in our DFT code. If that leaves no O or no metal, the most changed one is added, which is that within 4 Å whose 1s level the defect moves most, up or down. In, Ga and Zn count as bonded to O within 2.65, 2.35 and 2.5 Å, and to H within 2.45, 2.2 and 2.25, and H to O within 1.3. An initial-state shift can have the wrong sign beside a defect: in our first 450 or so defects, r²SCAN's hole added 0.4 to 1.0 eV at a hydroxyl, and took 0.3 to 1.0 eV from a metal with trapped electrons, 0.2 ± 0.1 from a hydride's metal and 0.1 ± 0.2 from an O beside a vacancy. Beside a charged defect that was alone, with no free carriers, the shifts would be roughly 0.2 eV higher for each positive charge and lower for each negative one, which can be 100% of them, and that isn't added. The few drawn atoms leave the zero of the shifts with a hole unsure by about 0.04 eV, or 8% of a shift of 0.5 eV. In five defects' cells, a cutoff of 600 eV or four k-points moved r²SCAN's shifts by at most 0.01 eV, or 2% of their mean size. Between gases, such shifts were within about 5% of those of PySCF with all electrons, though each metal had only two or three gases. No larger cell was tried, and no second code has repeated a film. Against hydroxyls' measured O 1s shifts in eight crystalline hydroxides and oxyhydroxides, r²SCAN's were 14% (0.16 eV) off on average, mostly too small, which passes our bar of 25%. LAK's and HSE06's were 12% off. In amorphous InGaZnO₄, ZnGa₂O₄ and ZnAl₂O₄, seven separations of O 1s from a metal's line, less the same in that metal's own oxide, were 92% (0.23 eV) off in r²SCAN, which misses that bar, though the sources themselves scatter by 0.1 to 0.3 eV. The shifts of metal–metal bonds in GaSe and InSe had the right sign and were 33% too small, but are too few for a test. No shift at a vacancy or a hydride was checked."], "members": [{"member": "cell 1, site 138, Ga 13 (3 O and 1 H)", "r²SCAN": 0.07, "LAK": 0.06, "HSE06": 0.06}, {"member": "cell 3, site 78, Ga 19 (3 O and 1 H)", "r²SCAN": 0.59, "LAK": 0.56, "HSE06": 0.63}, {"member": "cell 4, site 72, Ga 13 (4 O and 1 H)", "r²SCAN": 0.39, "LAK": 0.42, "HSE06": 0.42}, {"member": "cell 5, site 101, Ga 26 (3 O and 1 H)", "note": "Its form leaves a lasting rearrangement of the film.", "r²SCAN": 0.45, "LAK": 0.47, "HSE06": 0.48}, {"member": "cell 6, site 89, Ga 13 (3 O and 1 H)", "r²SCAN": 0.48, "LAK": 0.5, "HSE06": 0.51}, {"member": "cell 7, site 116, Ga 8 (3 O and 1 H)", "note": "Its form leaves a lasting rearrangement of the film.", "r²SCAN": 0.63, "LAK": 0.68, "HSE06": 0.7}, {"member": "cell 8, site 152, Ga 28 (3 O and 1 H)", "r²SCAN": 0.31, "LAK": 0.3, "HSE06": 0.31}], "agreement": {"margin": 0.05, "all methods": {"on_each_member's_sign": {"agree": 7, "disagree": 0}, "on_each_pair's_order": {"agree": 18, "disagree": 0, "too_close_to_tell": 3}}, "LAK against r²SCAN": {"on_each_member's_sign": {"agree": 7, "disagree": 0}, "on_each_pair's_order": {"agree": 18, "disagree": 0, "too_close_to_tell": 3}, "mean_difference": 0.01, "mean_absolute_difference_as_percent_of_the_mean_size": 5.8, "mean_absolute_difference_in_changes_between_members_as_percent_of_their_mean_size": 15.0}, "HSE06 against r²SCAN": {"on_each_member's_sign": {"agree": 7, "disagree": 0}, "on_each_pair's_order": {"agree": 19, "disagree": 0, "too_close_to_tell": 2}, "mean_difference": 0.0271, "mean_absolute_difference_as_percent_of_the_mean_size": 7.2, "mean_absolute_difference_in_changes_between_members_as_percent_of_their_mean_size": 13.7}}}, {"quantity": "the O 1s shift of the most changed O within 4 Å at charge 0, with the hole, in eV", "methods_and_checks": ["Plane-wave PAW DFT in VASP 6.6.1, with the potentials In_d, Ga_d_GW, Zn, O and H, at 450 eV, in a periodic amorphous cell of about 72 metal atoms, made self-consistent at the one k-point (¼, ¼, ¼). Each run begins with a rough one in PBEsol, which in a charged cell gives a BRMIX warning, as it starts from neutral atoms. Every run is a single point at a structure that r²SCAN relaxed in our DFT code, in a cell that a learned potential had quenched. A defect's structure is a minimum from a search about one site. It needn't be the lowest there, nor its charge the stable one. The cell has one defect for about 100 O, and a uniform background cancels any charge. Its O are matched to the perfect film's by the least movement, which also names any vacant site, and a distance from the defect is from the nearest of that site and its H. r²SCAN and LAK are meta-GGAs, and HSE06 is a screened hybrid. A shift is a core electron's binding energy, as XPS sees it, less its element's mean in the perfect cell. An initial-state shift has no hole, and is that of the depth of r²SCAN's 1s level, for the metals too. A shift with the hole comes from the cost in total energy of taking an electron from one atom's O 1s, In 3d, Ga 2p or Zn 2p shell and out of the cell, while the valence electrons relax, without spin, and the atoms and the other core electrons are held. That cost less the 1s level's depth is set against its mean over eight O, or two atoms of that metal, drawn at random from the perfect cell, and the difference is added to the initial-state shift. A defect's cell is aligned with the perfect one on the levels of the half of the atoms that lie furthest from the defect. The atoms described are any hydroxyl's O, the nearest metal to any H on metal and, where electrons are trapped, the nearby metal or pair of metals whose spheres gain most s electrons in r²SCAN. Beside an H, those must also match the metals that hold the electrons in our DFT code. If that leaves no O or no metal, the most changed one is added, which is that within 4 Å whose 1s level the defect moves most, up or down. In, Ga and Zn count as bonded to O within 2.65, 2.35 and 2.5 Å, and to H within 2.45, 2.2 and 2.25, and H to O within 1.3. An initial-state shift can have the wrong sign beside a defect: in our first 450 or so defects, r²SCAN's hole added 0.4 to 1.0 eV at a hydroxyl, and took 0.3 to 1.0 eV from a metal with trapped electrons, 0.2 ± 0.1 from a hydride's metal and 0.1 ± 0.2 from an O beside a vacancy. Beside a charged defect that was alone, with no free carriers, the shifts would be roughly 0.2 eV higher for each positive charge and lower for each negative one, which can be 100% of them, and that isn't added. The few drawn atoms leave the zero of the shifts with a hole unsure by about 0.04 eV, or 8% of a shift of 0.5 eV. In five defects' cells, a cutoff of 600 eV or four k-points moved r²SCAN's shifts by at most 0.01 eV, or 2% of their mean size. Between gases, such shifts were within about 5% of those of PySCF with all electrons, though each metal had only two or three gases. No larger cell was tried, and no second code has repeated a film. Against hydroxyls' measured O 1s shifts in eight crystalline hydroxides and oxyhydroxides, r²SCAN's were 14% (0.16 eV) off on average, mostly too small, which passes our bar of 25%. LAK's and HSE06's were 12% off. In amorphous InGaZnO₄, ZnGa₂O₄ and ZnAl₂O₄, seven separations of O 1s from a metal's line, less the same in that metal's own oxide, were 92% (0.23 eV) off in r²SCAN, which misses that bar, though the sources themselves scatter by 0.1 to 0.3 eV. The shifts of metal–metal bonds in GaSe and InSe had the right sign and were 33% too small, but are too few for a test. No shift at a vacancy or a hydride was checked."], "members": [{"member": "cell 1, site 138, O 117 (Ga2)", "r²SCAN": -0.92, "LAK": -0.89, "HSE06": -0.95}, {"member": "cell 2, site 115, O 135 (Ga3)", "r²SCAN": 0.17, "LAK": 0.19, "HSE06": 0.21}, {"member": "cell 3, site 78, O 114 (GaZn2)", "r²SCAN": -0.19, "LAK": -0.17, "HSE06": -0.2}, {"member": "cell 4, site 72, O 128 (GaZn2)", "note": "Its form leaves a lasting rearrangement of the film.", "r²SCAN": -0.48, "LAK": -0.48, "HSE06": -0.52}, {"member": "cell 5, site 101, O 93 (GaZn3)", "note": "Its form leaves a lasting rearrangement of the film.", "r²SCAN": 0.54, "LAK": 0.54, "HSE06": 0.57}, {"member": "cell 6, site 89, O 120 (Ga2Zn2)", "note": "Its form leaves a lasting rearrangement of the film.", "r²SCAN": 0.44, "LAK": 0.43, "HSE06": 0.47}, {"member": "cell 7, site 116, O 102 (Ga2Zn)", "r²SCAN": 0.45, "LAK": 0.45, "HSE06": 0.47}, {"member": "cell 8, site 152, O 99 (Ga2Zn)", "r²SCAN": 0.35, "LAK": 0.37, "HSE06": 0.36}], "agreement": {"margin": 0.05, "all methods": {"on_each_member's_sign": {"agree": 8, "disagree": 0}, "on_each_pair's_order": {"agree": 27, "disagree": 0, "too_close_to_tell": 1}}, "LAK against r²SCAN": {"on_each_member's_sign": {"agree": 8, "disagree": 0}, "on_each_pair's_order": {"agree": 27, "disagree": 0, "too_close_to_tell": 1}, "mean_difference": 0.01, "mean_absolute_difference_as_percent_of_the_mean_size": 2.8, "mean_absolute_difference_in_changes_between_members_as_percent_of_their_mean_size": 2.7}, "HSE06 against r²SCAN": {"on_each_member's_sign": {"agree": 8, "disagree": 0}, "on_each_pair's_order": {"agree": 27, "disagree": 0, "too_close_to_tell": 1}, "mean_difference": 0.00625, "mean_absolute_difference_as_percent_of_the_mean_size": 5.9, "mean_absolute_difference_in_changes_between_members_as_percent_of_their_mean_size": 5.8}}}, {"quantity": "the O 1s shift of a hydroxyl's O at charge +2, with the hole, in eV", "methods_and_checks": ["Plane-wave PAW DFT in VASP 6.6.1, with the potentials In_d, Ga_d_GW, Zn, O and H, at 450 eV, in a periodic amorphous cell of about 72 metal atoms, made self-consistent at the one k-point (¼, ¼, ¼). Each run begins with a rough one in PBEsol, which in a charged cell gives a BRMIX warning, as it starts from neutral atoms. Every run is a single point at a structure that r²SCAN relaxed in our DFT code, in a cell that a learned potential had quenched. A defect's structure is a minimum from a search about one site. It needn't be the lowest there, nor its charge the stable one. The cell has one defect for about 100 O, and a uniform background cancels any charge. Its O are matched to the perfect film's by the least movement, which also names any vacant site, and a distance from the defect is from the nearest of that site and its H. r²SCAN and LAK are meta-GGAs, and HSE06 is a screened hybrid. A shift is a core electron's binding energy, as XPS sees it, less its element's mean in the perfect cell. An initial-state shift has no hole, and is that of the depth of r²SCAN's 1s level, for the metals too. A shift with the hole comes from the cost in total energy of taking an electron from one atom's O 1s, In 3d, Ga 2p or Zn 2p shell and out of the cell, while the valence electrons relax, without spin, and the atoms and the other core electrons are held. That cost less the 1s level's depth is set against its mean over eight O, or two atoms of that metal, drawn at random from the perfect cell, and the difference is added to the initial-state shift. A defect's cell is aligned with the perfect one on the levels of the half of the atoms that lie furthest from the defect. The atoms described are any hydroxyl's O, the nearest metal to any H on metal and, where electrons are trapped, the nearby metal or pair of metals whose spheres gain most s electrons in r²SCAN. Beside an H, those must also match the metals that hold the electrons in our DFT code. If that leaves no O or no metal, the most changed one is added, which is that within 4 Å whose 1s level the defect moves most, up or down. In, Ga and Zn count as bonded to O within 2.65, 2.35 and 2.5 Å, and to H within 2.45, 2.2 and 2.25, and H to O within 1.3. An initial-state shift can have the wrong sign beside a defect: in our first 450 or so defects, r²SCAN's hole added 0.4 to 1.0 eV at a hydroxyl, and took 0.3 to 1.0 eV from a metal with trapped electrons, 0.2 ± 0.1 from a hydride's metal and 0.1 ± 0.2 from an O beside a vacancy. Beside a charged defect that was alone, with no free carriers, the shifts would be roughly 0.2 eV higher for each positive charge and lower for each negative one, which can be 100% of them, and that isn't added. The few drawn atoms leave the zero of the shifts with a hole unsure by about 0.04 eV, or 8% of a shift of 0.5 eV. In five defects' cells, a cutoff of 600 eV or four k-points moved r²SCAN's shifts by at most 0.01 eV, or 2% of their mean size. Between gases, such shifts were within about 5% of those of PySCF with all electrons, though each metal had only two or three gases. No larger cell was tried, and no second code has repeated a film. Against hydroxyls' measured O 1s shifts in eight crystalline hydroxides and oxyhydroxides, r²SCAN's were 14% (0.16 eV) off on average, mostly too small, which passes our bar of 25%. LAK's and HSE06's were 12% off. In amorphous InGaZnO₄, ZnGa₂O₄ and ZnAl₂O₄, seven separations of O 1s from a metal's line, less the same in that metal's own oxide, were 92% (0.23 eV) off in r²SCAN, which misses that bar, though the sources themselves scatter by 0.1 to 0.3 eV. The shifts of metal–metal bonds in GaSe and InSe had the right sign and were 33% too small, but are too few for a test. No shift at a vacancy or a hydride was checked."], "members": [{"member": "cell 1, site 138, O 117 (Ga2)", "r²SCAN": 1.47, "LAK": 1.6, "HSE06": 1.5}, {"member": "cell 2, site 115, O 149 (Zn3)", "r²SCAN": 1.26, "LAK": 1.36, "HSE06": 1.28}, {"member": "cell 3, site 78, O 155 (Zn3)", "r²SCAN": 1.67, "LAK": 1.77, "HSE06": 1.71}, {"member": "cell 4, site 72, O 95 (Ga2)", "r²SCAN": 1.94, "LAK": 2.1, "HSE06": 1.98}, {"member": "cell 5, site 101, O 120 (GaZn)", "note": "Its form leaves a lasting rearrangement of the film.", "r²SCAN": 1.57, "LAK": 1.68, "HSE06": 1.61}, {"member": "cell 6, site 89, O 157 (Zn3)", "r²SCAN": 1.29, "LAK": 1.4, "HSE06": 1.31}, {"member": "cell 7, site 116, O 90 (Ga2)", "note": "Its form leaves a lasting rearrangement of the film.", "r²SCAN": 1.88, "LAK": 2.01, "HSE06": 1.94}, {"member": "cell 8, site 152, O 125 (GaZn)", "r²SCAN": 1.24, "LAK": 1.38, "HSE06": 1.24}], "agreement": {"margin": 0.05, "all methods": {"on_each_member's_sign": {"agree": 8, "disagree": 0}, "on_each_pair's_order": {"agree": 24, "disagree": 0, "too_close_to_tell": 4}}, "LAK against r²SCAN": {"on_each_member's_sign": {"agree": 8, "disagree": 0}, "on_each_pair's_order": {"agree": 25, "disagree": 0, "too_close_to_tell": 3}, "mean_difference": 0.122, "mean_absolute_difference_as_percent_of_the_mean_size": 8.0, "mean_absolute_difference_in_changes_between_members_as_percent_of_their_mean_size": 7.6}, "HSE06 against r²SCAN": {"on_each_member's_sign": {"agree": 8, "disagree": 0}, "on_each_pair's_order": {"agree": 24, "disagree": 0, "too_close_to_tell": 4}, "mean_difference": 0.0313, "mean_absolute_difference_as_percent_of_the_mean_size": 2.0, "mean_absolute_difference_in_changes_between_members_as_percent_of_their_mean_size": 6.4}}}, {"quantity": "the Zn 2p shift of the nearest metal to an H on metal at charge 0, with the hole, in eV", "methods_and_checks": ["Plane-wave PAW DFT in VASP 6.6.1, with the potentials In_d, Ga_d_GW, Zn, O and H, at 450 eV, in a periodic amorphous cell of about 72 metal atoms, made self-consistent at the one k-point (¼, ¼, ¼). Each run begins with a rough one in PBEsol, which in a charged cell gives a BRMIX warning, as it starts from neutral atoms. Every run is a single point at a structure that r²SCAN relaxed in our DFT code, in a cell that a learned potential had quenched. A defect's structure is a minimum from a search about one site. It needn't be the lowest there, nor its charge the stable one. The cell has one defect for about 100 O, and a uniform background cancels any charge. Its O are matched to the perfect film's by the least movement, which also names any vacant site, and a distance from the defect is from the nearest of that site and its H. r²SCAN and LAK are meta-GGAs, and HSE06 is a screened hybrid. A shift is a core electron's binding energy, as XPS sees it, less its element's mean in the perfect cell. An initial-state shift has no hole, and is that of the depth of r²SCAN's 1s level, for the metals too. A shift with the hole comes from the cost in total energy of taking an electron from one atom's O 1s, In 3d, Ga 2p or Zn 2p shell and out of the cell, while the valence electrons relax, without spin, and the atoms and the other core electrons are held. That cost less the 1s level's depth is set against its mean over eight O, or two atoms of that metal, drawn at random from the perfect cell, and the difference is added to the initial-state shift. A defect's cell is aligned with the perfect one on the levels of the half of the atoms that lie furthest from the defect. The atoms described are any hydroxyl's O, the nearest metal to any H on metal and, where electrons are trapped, the nearby metal or pair of metals whose spheres gain most s electrons in r²SCAN. Beside an H, those must also match the metals that hold the electrons in our DFT code. If that leaves no O or no metal, the most changed one is added, which is that within 4 Å whose 1s level the defect moves most, up or down. In, Ga and Zn count as bonded to O within 2.65, 2.35 and 2.5 Å, and to H within 2.45, 2.2 and 2.25, and H to O within 1.3. An initial-state shift can have the wrong sign beside a defect: in our first 450 or so defects, r²SCAN's hole added 0.4 to 1.0 eV at a hydroxyl, and took 0.3 to 1.0 eV from a metal with trapped electrons, 0.2 ± 0.1 from a hydride's metal and 0.1 ± 0.2 from an O beside a vacancy. Beside a charged defect that was alone, with no free carriers, the shifts would be roughly 0.2 eV higher for each positive charge and lower for each negative one, which can be 100% of them, and that isn't added. The few drawn atoms leave the zero of the shifts with a hole unsure by about 0.04 eV, or 8% of a shift of 0.5 eV. In five defects' cells, a cutoff of 600 eV or four k-points moved r²SCAN's shifts by at most 0.01 eV, or 2% of their mean size. Between gases, such shifts were within about 5% of those of PySCF with all electrons, though each metal had only two or three gases. No larger cell was tried, and no second code has repeated a film. Against hydroxyls' measured O 1s shifts in eight crystalline hydroxides and oxyhydroxides, r²SCAN's were 14% (0.16 eV) off on average, mostly too small, which passes our bar of 25%. LAK's and HSE06's were 12% off. In amorphous InGaZnO₄, ZnGa₂O₄ and ZnAl₂O₄, seven separations of O 1s from a metal's line, less the same in that metal's own oxide, were 92% (0.23 eV) off in r²SCAN, which misses that bar, though the sources themselves scatter by 0.1 to 0.3 eV. The shifts of metal–metal bonds in GaSe and InSe had the right sign and were 33% too small, but are too few for a test. No shift at a vacancy or a hydride was checked."], "members": [{"member": "cell 1, site 138, Zn 63 (3 O and 1 H)", "r²SCAN": -0.13, "LAK": -0.13, "HSE06": -0.19}, {"member": "cell 2, site 115, Zn 41 (3 O and 1 H)", "r²SCAN": 0.05, "LAK": 0.01, "HSE06": 0.07}, {"member": "cell 2, site 115, Zn 49 (3 O and 2 H)", "r²SCAN": -0.12, "LAK": -0.16, "HSE06": -0.11}, {"member": "cell 3, site 78, Zn 43 (3 O and 1 H)", "r²SCAN": 0.07, "LAK": 0.04, "HSE06": 0.04}, {"member": "cell 4, site 72, Zn 39 (3 O and 1 H)", "note": "Its form leaves a lasting rearrangement of the film.", "r²SCAN": 0.49, "LAK": 0.47, "HSE06": 0.46}, {"member": "cell 5, site 101, Zn 70 (3 O and 1 H)", "note": "Its form leaves a lasting rearrangement of the film.", "r²SCAN": -0.01, "LAK": -0.06, "HSE06": -0.07}, {"member": "cell 8, site 152, Zn 66 (3 O and 1 H)", "r²SCAN": 0.16, "LAK": 0.14, "HSE06": 0.16}], "agreement": {"margin": 0.05, "all methods": {"on_each_member's_sign": {"agree": 4, "disagree": 0, "too_close_to_tell": 3}, "on_each_pair's_order": {"agree": 18, "disagree": 0, "too_close_to_tell": 3}}, "LAK against r²SCAN": {"on_each_member's_sign": {"agree": 4, "disagree": 0, "too_close_to_tell": 3}, "on_each_pair's_order": {"agree": 19, "disagree": 0, "too_close_to_tell": 2}, "mean_difference": -0.0286, "mean_absolute_difference_as_percent_of_the_mean_size": 19.4, "mean_absolute_difference_in_changes_between_members_as_percent_of_their_mean_size": 8.4}, "HSE06 against r²SCAN": {"on_each_member's_sign": {"agree": 4, "disagree": 0, "too_close_to_tell": 3}, "on_each_pair's_order": {"agree": 18, "disagree": 0, "too_close_to_tell": 3}, "mean_difference": -0.0214, "mean_absolute_difference_as_percent_of_the_mean_size": 20.4, "mean_absolute_difference_in_changes_between_members_as_percent_of_their_mean_size": 16.4}}}]}